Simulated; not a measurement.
{"formula": "BiCuOSe", "space_group": "P4/nmm", "property": "the gap, split-off energies, and Rashba and valley splittings of an insulator", "method": {"name": "a study of the band edges with spin–orbit coupling, starting from the crystal as relaxed in r²SCAN", "program": "dft", "settings": {"functional": "r2SCAN"}, "run_in": "r²SCAN with spin–orbit coupling", "as_run": ["The DFT code calculated the crystal again in r²SCAN with spin–orbit coupling, self-consistently and with no atom moved."], "in_general": "The DFT code finds the band edges self-consistently with spin–orbit coupling, on the ground state's structure. A Rashba or other linear coefficient is half the slope at which the spins' branches part, from where time reversal joins them. In r²SCAN, split-off energies lie typically 5% under the measurements in Carrier and Wei (arXiv:cond-mat/0403409). One giant Rashba splitting matches Sakano's photoemission (arXiv:1205.3005). The gaps are too narrow. The DFT code gives the levels and spins. Our own scripts take their differences and slopes, and take the crystal field out of a split-off energy by Hopfield's model."}, "notes": ["The DFT code calculated the crystal again in r²SCAN with spin–orbit coupling, self-consistently and with no atom moved.", "The crystal has an inversion, which with time reversal keeps every level twofold, so no band's spins are split."], "structure": {"origin_choice": 2, "cell": {"a": 3.916, "c": 9.035}, "sites": [["Bi", "2c", 0.25, 0.25, 0.3612], ["Cu", "2a", 0.75, 0.25, 0], ["O", "2b", 0.75, 0.25, 0.5], ["Se", "2c", 0.25, 0.25, 0.8276]], "relaxed_in": "r²SCAN", "starting_structure": "a calculated one from the Materials Project"}, "values": {"band_gap_with_spin–orbit_coupling_in_r²SCAN_in_eV": 0.21, "split-off_energy_of_the_valence_edge_in_r²SCAN_in_eV": null, "spin_splitting_at_the_valence_edge_in_r²SCAN_in_meV": 0, "linear_coefficient_of_the_valence_edge's_spin_splitting_in_r²SCAN_in_eV_Å": 0, "share_of_Rashba's_pattern_in_the_valence_edge's_spins_in_r²SCAN_in_%": 0, "share_of_the_valence_edge's_spins_on_one_axis_in_r²SCAN_in_%": null, "overall_share_of_the_valence_edge's_spins_on_one_axis_in_r²SCAN_in_%": null, "split-off_energy_of_the_conduction_edge_in_r²SCAN_in_eV": null, "spin_splitting_at_the_conduction_edge_in_r²SCAN_in_meV": 0, "linear_coefficient_of_the_conduction_edge's_spin_splitting_in_r²SCAN_in_eV_Å": 0, "share_of_Rashba's_pattern_in_the_conduction_edge's_spins_in_r²SCAN_in_%": 0, "share_of_the_conduction_edge's_spins_on_one_axis_in_r²SCAN_in_%": null, "overall_share_of_the_conduction_edge's_spins_on_one_axis_in_r²SCAN_in_%": null, "valley_splitting_of_the_valence_edge_in_r²SCAN_in_meV": 0}, "notes_on_the_results": {"notes": ["Band gap with the coupling: 0.21 eV, direct, at Z, against 0.56 eV without it.", "Without the coupling, neither edge is a threefold level that lies clear of the other bands, so no split-off energy is given."]}, "run_times": {"this_calculation": ["r²SCAN+SOC single point with band energies (8 atoms, 100 k-points, with a search for the band edges over many further k-points): 8 s on 16 vCPUs (Intel Xeon)."]}}